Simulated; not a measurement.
{"formula": "CaMgGa", "space_group": "Pnma", "property": "Bader charges", "method": {"name": "r²SCAN, with Bader's analysis of the density", "program": "our DFT code", "known_error": "In our tests on over 100 crystals, our DFT code's and VASP's mean charges of an element differed by 0.01 e in the median, and by about 0.3 e at most, in perchlorates, where our DFT code's match a calculation with all the electrons."}, "notes": ["A Bader charge is not an oxidation state: in a salt it's usually smaller, and in an alloy it also counts how the atoms share the space.", "Our own script averages the atoms' charges, and gives any maximum of the density on a bond between two like atoms of a non-metal or metalloid to those atoms.", "Electrons between the atoms, as in an electride, count as an atom's unless the density has a maximum there."], "values": {"mean_charges_e": {"Ca": 1.33, "Mg": 1.28, "Ga": -2.61}, "mean_basin_volumes_Å3": {"Ca": 16.0, "Mg": 9.9, "Ga": 47.3}}, "structure": {"cell": {"a": 7.55, "b": 4.564, "c": 8.485}, "sites": [["Ca", "4c", 0.0163, 0.25, 0.1831], ["Mg", "4c", 0.1499, 0.25, 0.5615], ["Ga", "4c", 0.2774, 0.25, 0.8822]], "relaxed_in": "r²SCAN", "starting_structure": "a calculated one from the Alexandria database"}, "ground_state": {"method": "r²SCAN", "program": "our DFT code", "energy_above_hull_meV_per_atom": 0, "magnetic_order": "none"}, "run_times": {"this_property": ["Our DFT code, r²SCAN single point with Bader charges (12 atoms, 320 k-points): 13 s on 16 vCPUs (Intel Xeon)."]}}